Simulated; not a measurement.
{"formula": "Li4Pa3S8", "space_group": "C2", "property": "effective masses", "method": {"name": "r²SCAN without spin–orbit coupling or phonons, as the bare bands' conductivity masses, averaged over each edge's carriers at 300 K", "program": "The DFT code and BoltzTraP2 26.3.1"}, "notes": ["A carrier's mass is the harmonic mean over directions.", "The distance to the next band is the least at one k-point, among the states within 0.1 eV of the edge.", "The moments are held in their order, which a real crystal may have lost at 300 K. Another order, even of nearly the same energy, can halve or double a heavy mass.", "Values are capped at 50 mₑ. A heavier mass is only rough, and the interpolation's noise can make it far too light.", "In reality an actinide's 5f bands are much changed by spin–orbit coupling and by correlation, which are left out, so the figures for any edge that is made of them are only a rough guide.", "The remaining notes are on the crystal's structure and ground state.", "Few compounds of Pa have been made, so a missing competing phase is likelier than usual.", "A partly filled 5f shell has several states in r²SCAN, and a calculation can end in one that is up to 0.1 eV per atom above the lowest, with another gap and another ranking of the magnetic orders. An order of the 5f electrons can distort a crystal far more here than it really does: in our tests it strained a cubic one by 3.5%.", "r²SCAN puts the filled 5f levels of protactinium too high and the empty ones too low, so the real gap may be much wider than r²SCAN's.", "r²SCAN can choose the wrong magnetic order, or give one to a crystal that really has none."], "caution": "Some of these results are doubtful; see the notes after them.", "values": {"electron_mass_mₑ": 36, "electron_masses_by_direction_mₑ": {"along b": 26, "at 26° from the normal to the ab plane": 40, "at 7° from [10−1]": "over 50"}, "electron_density_of_states_mass_mₑ": 17, "effective_density_of_conduction_states_at_300_K_per_cm3": 1.8e+21, "distance_to_the_next_conduction_band_of_its_spin_eV": 0.0, "hole_mass_mₑ": "over 50", "hole_masses_by_direction_mₑ": {"at 26° from the normal to the ab plane": "over 50", "at 7° from [10−1]": "over 50", "along b": "over 50"}, "hole_density_of_states_mass_mₑ": 19, "effective_density_of_valence_states_at_300_K_per_cm3": 2.1e+21, "distance_to_the_next_valence_band_of_its_spin_eV": 0.08}, "structure": {"cell": {"a": 13.711, "b": 8.069, "c": 8, "beta": 125.26}, "sites": [["Li", "2a", 0, 0, 0], ["Li", "2b", 0, 0.4713, 0.5], ["Li", "4c", 0.136, 0.9331, 0.8711], ["Pa", "2a", 0, 0.4519, 0], ["Pa", "4c", 0.2493, 0.2016, 0.5007], ["S", "4c", 0.0055, 0.2069, 0.2418], ["S", "4c", 0.0074, 0.6892, 0.2505], ["S", "4c", 0.2434, 0.9532, 0.262], ["S", "4c", 0.2458, 0.4508, 0.2605]], "relaxed_in": "r²SCAN", "starting_structure": "a calculated one from the Alexandria database"}, "ground_state": {"method": "r²SCAN", "program": "dft", "energy_above_hull_meV_per_atom": 60, "magnetic_order": "antiferromagnetic"}, "notes_on_the_results": {"notes": ["Electrons: 25.7 mₑ along b, 39.8 at 26° from the normal to the ab plane and 54 at 7° from [10−1], with a harmonic mean of 36.3. Their density-of-states mass, with all bands and valleys, is 17.4 mₑ. At the edge's own wavevector, the next band of its spin lies 0.10 eV higher. Among the states within 0.1 eV of the edge, that vertical distance falls to zero.", "Holes: 160 mₑ at 26° from the normal to the ab plane, 230 at 7° from [10−1] and 2600 along b, with a harmonic mean of 280. Their density-of-states mass, with all bands and valleys, is 19.1 mₑ. At the edge's own wavevector, the next band of its spin lies 0.10 eV lower. Among the states within 0.1 eV of the edge, that vertical distance falls to about 0.08 eV.", "The gap of these bands, 0.60 eV, is well under HSE06's, 1.96, so their edges may be other states than the real ones, or have other shapes.", "The magnetic cell is twice as large as the crystal's primitive cell. That folds the bands, so the next band can be the same one, brought from another wavevector.", "The remaining notes are on the crystal's structure and ground state.", "The crystal's relaxation began in space group R-3m with 15 atoms in the primitive cell, and didn't keep that symmetry.", "The ground state's moments on protactinium are the spins alone, without the orbital moments that spin–orbit coupling brings. The real moments on protactinium, and their order, may be quite different, or they may vanish.", "Against the structure on which the magnetic orders were first compared, the lowest one's relaxation strains the crystal by up to 1.8% and shifts atoms by up to 0.37 Å."], "on_the_method": {"known_error": "We have no test on magnets or on bands as narrow as its electrons' and holes', whose masses depend strongly on the functional, and whose real carriers often hop as small polarons."}}, "run_times": {"this_property": ["r²SCAN single point with band energies, 5 runs (30 atoms, 64 k-points, spin-polarised): from 38 s (bands at 25 k-points) to 6.4 min (bands at 320 k-points) on 16 vCPUs, summing to 16 min.", "BoltzTraP2, band interpolation and Boltzmann transport (30 atoms, 30 bands, 121 irreducible k-points): 6 s on 4 vCPUs (AMD EPYC).", "Together these used 4.4 vCPU-hours."]}}